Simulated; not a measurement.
{"formula": "SrBiO2I", "space_group": "Cmcm", "property": "Seebeck coefficient against doping and temperature", "of": {"carriers": "electrons"}, "method": {"name": "Boltzmann equation at a constant relaxation time, on r²SCAN's bands with spin–orbit coupling", "program": "The DFT code and BoltzTraP2 26.3.1", "known_error": "In our only tests with gaps over 1 eV in r²SCAN, on three oxides and TiCoSb, whose gaps reach 2.2 eV, it fell short of all 14 measured coefficients, typically by a third."}, "notes": ["BoltzTraP2 interpolated the bands from 265 k-points that symmetry leaves distinct, and misses further points near the edges by about 1 meV.", "Each mass is that of one parabolic band with as many electrons and the same conductivity or Seebeck coefficient.", "The values without an axis are for grains of all orientations side by side.", "While one sign of carrier conducts, the coefficient depends on how the relaxation time changes with energy, and not on its length. The second set of values has scattering in proportion to the density of states, which in doped crystals missed measurements by more, nearly always falling short, and sometimes had the wrong sign.", "The highest power factor is sought among the dopings of 10¹⁷ to 10²¹ per cm³ that give the coefficient the carriers' own sign, and leave the Fermi level within 0.5 eV of the gap.", "Doping only moves the Fermi level in the static crystal's bands, which is crude at 10²¹ per cm³. Phonon drag and polarons are left out, and whether the crystal can be so doped or so heated isn't calculated.", "The remaining notes are on the crystal's structure and ground state.", "With spin–orbit coupling a gap in r²SCAN is usually too narrow, so it needn't be nearer the real one than the gap without."], "values": {"net_doping_per_cm3": [1e+18, 1e+19, 1e+20, 1e+21], "seebeck_coefficient_microvolt_per_K": {"300 K": [-587, -389, -192, -37], "600 K": [-650, -451, -254, -75], "900 K": [-689, -490, -293, -109]}, "seebeck_coefficient_with_scattering_by_density_of_states_microvolt_per_K": {"300 K": [-570, -372, -179, -14], "600 K": [-629, -431, -232, -41], "900 K": [-660, -462, -263, -71]}, "seebeck_coefficient_by_axis_microvolt_per_K": {"a": {"300 K": [-584, -386, -189, -20], "600 K": [-637, -438, -239, -40], "900 K": [-664, -466, -267, -68]}, "b": {"300 K": [-618, -419, -219, -41], "600 K": [-671, -472, -273, -74], "900 K": [-700, -501, -302, -103]}, "c": {"300 K": [-586, -388, -192, -42], "600 K": [-653, -454, -257, -85], "900 K": [-696, -498, -301, -120]}}, "conductivity_over_relaxation_time_1e18_per_ohm_m_s": {"300 K": [0.026, 0.26, 2.6, 23], "600 K": [0.025, 0.25, 2.5, 21], "900 K": [0.023, 0.23, 2.3, 20]}, "conductivity_over_relaxation_time_by_axis_1e18_per_ohm_m_s": {"a": {"300 K": [0.022, 0.22, 2.2, 16], "600 K": [0.02, 0.2, 1.9, 13], "900 K": [0.017, 0.17, 1.6, 11]}, "b": {"300 K": [0.0043, 0.044, 0.47, 5.9], "600 K": [0.0051, 0.052, 0.53, 5.3], "900 K": [0.0051, 0.051, 0.51, 4.7]}, "c": {"300 K": [0.052, 0.52, 5.2, 46], "600 K": [0.05, 0.5, 4.9, 44], "900 K": [0.047, 0.47, 4.7, 42]}}, "fermi_level_above_the_conduction_band_bottom_eV": {"300 K": [-0.12, -0.06, 0.01, 0.19], "600 K": [-0.28, -0.16, -0.03, 0.18], "900 K": [-0.46, -0.28, -0.1, 0.16]}, "conductivity_mass_in_electron_masses": {"300 K": [1.1, 1.1, 1.1, 1.2], "600 K": [1.1, 1.1, 1.1, 1.3], "900 K": [1.2, 1.2, 1.2, 1.4]}, "seebeck_mass_in_electron_masses": {"300 K": [2.1, 2.1, 1.9, 1.2], "600 K": [1.7, 1.7, 1.6, 1.3], "900 K": [1.5, 1.5, 1.5, 1.3]}, "highest_power_factor_over_relaxation_time_1e10_W_per_m_K2_s": {"300 K": 9.8, "600 K": 19, "900 K": 27}, "doping_at_that_power_factor_per_cm3": {"300 K": 1e+20, "600 K": 3e+20, "900 K": 4e+20}, "seebeck_coefficient_at_that_power_factor_microvolt_per_K": {"300 K": -164, "600 K": -170, "900 K": -171}, "gap_of_these_bands_eV": 3.14}, "structure": {"cell": {"a": 5.906, "b": 13.7, "c": 5.765}, "sites": [["Sr", "4c", 0, 0.093, 0.25], ["Bi", "4c", 0, 0.427, 0.25], ["O", "8e", 0.27, 0, 0], ["I", "4c", 0, 0.7558, 0.25]], "relaxed_in": "r²SCAN", "starting_structure": "a measured one from the Crystallography Open Database"}, "ground_state": {"method": "r²SCAN", "program": "dft", "energy_above_hull_meV_per_atom": 0, "magnetic_order": "none"}, "notes_on_the_results": {"notes": ["The bands have a gap of 3.14 eV, against a gap of 3.34 eV without spin–orbit coupling.", "Within 0.3 eV of their bottom, the conduction bands have minima at Γ (one valley).", "The remaining notes are on the crystal's structure and ground state.", "Without spin–orbit coupling, a wide gap in r²SCAN of an oxide of Bi is typically within about 10% of the measured edge of absorption."]}, "run_times": {"this_property": ["r²SCAN+SOC single point with band energies, 3 runs (10 atoms, 36 k-points): from 17 s (bands at 36 k-points) to 36 s (bands at 165 k-points) on 16 vCPUs (Intel Xeon), summing to 88 s.", "BoltzTraP2, band interpolation and Boltzmann transport (10 atoms, 10 bands, 265 irreducible k-points): 5 s on 4 vCPUs (Intel Xeon).", "BoltzTraP2, band interpolation and search for valleys (10 atoms, 10 bands, 265 irreducible k-points): 3 s on 4 vCPUs (Intel Xeon).", "Together these used 24 vCPU-minutes."]}}